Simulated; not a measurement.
{"formula": "Mn2(SO4)3", "space_group": "C2/c", "property": "magnetic ground state among collinear orders", "method": {"name": "r²SCAN+U (U = 1.7 eV on Mn)", "program": "dft", "known_error": "On oxides and halides with a U in our tests, it told rightly whether a magnet has a net moment or is an antiferromagnet in 158 of 184, missed measured ordered moments by 0.3 μB on average, and gave an order to 10 of 11 that really have none. Its competing phases and elements may have used any of our builds. Put on one zero, their energies agreed within 0.13 meV per atom in nine of ten, but about one magnetic run in fifty ended in another state."}, "notes": ["The moments are spins alone, and a site's is that within a sphere whose radius is about 0.4 of its atom's shortest bond.", "A label such as O2 counts that element's sites, in the structure's order.", "In our tests on oxides, the gap in r²SCAN with a U missed measured ones by 0.5 eV on average, and was about as often too wide as too narrow."], "caution": "Some of these results are doubtful; see the notes after them.", "values": {"magnetic_order": "ferromagnetic", "kind_of_order_is_decided_in_this_method": true, "net_moment_μB_per_formula_unit": 8.0, "magnetisation_T": 0.44, "site_moments_μB": {"Mn": 3.39, "O2": 0.03}, "list_of_orders": [{"order": "parallel spins", "energy_meV_per_magnetic_atom": 0}, {"order": "spins opposed in none of the Mn–Mn pairs at 3.85 Å, all at 4.53 Å and all at 5.02 Å", "energy_meV_per_magnetic_atom": 3.0}, {"order": "spins opposed in all of the Mn–Mn pairs at 3.85 Å, all at 4.53 Å and none at 5.02 Å", "energy_meV_per_magnetic_atom": 3.0}, {"order": "spins opposed in all of the Mn–Mn pairs at 3.85 Å, all at 4.53 Å and all at 5.02 Å", "energy_meV_per_magnetic_atom": 3.7}]}, "structure": {"cell": {"a": 13.095, "b": 8.308, "c": 9.038, "beta": 120.29}, "sites": [["Mn", "8f", 0.1183, 0.2501, 0.0386], ["S", "4e", 0, 0.0288, 0.25], ["S", "8f", 0.1455, 0.3933, 0.6616], ["O", "8f", 0.02, 0.367, 0.6191], ["O", "8f", 0.0573, 0.1248, 0.1782], ["O", "8f", 0.0936, 0.0747, 0.8853], ["O", "8f", 0.1712, 0.3277, 0.5393], ["O", "8f", 0.1689, 0.4292, 0.1915], ["O", "8f", 0.2175, 0.3244, 0.8399]], "relaxed_in": "r²SCAN+U (U = 1.7 eV on Mn)", "starting_structure": "a calculated one from the Alexandria database"}, "ground_state": {"method": "r²SCAN+U", "program": "dft", "energy_above_hull_meV_per_atom": 42}, "notes_on_the_results": {"notes": ["By their coarse meshes of k-points, the list's energies can be several meV off.", "The crystal lies 42 meV per atom above another structure of this formula, one from the Materials Project in space group P2_1/c.", "This is the lowest state found from 11 collinear starts. The list's distances and energies, per Mn, are from rougher runs with fewer k-points, on the structure relaxed from parallel spins. With the full k-points, and relaxed only where that promised a gain, the best other state lies 3.0 meV per Mn higher. The gap depends on the magnetic order: on the k-points of the final runs in r²SCAN+U, an order with opposed spins at +3.0 meV per Mn has a gap about 0.4 eV wider than the given order's. The list leaves out further states, from +4.3 up.", "The electrons with a U may settle in several states, and this is the lowest that a search found in this cell."]}}